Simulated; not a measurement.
{"material": "amorphous Zr₀.₆Sn₀.₄O₂ on 3C-SiC", "family": "amorphous insulators on silicon, germanium and other cubic channels", "design": {"channel": "3C-SiC", "host": "Zr", "guest": "Sn", "share": 0.4, "nitrogen": 0}, "what": "one cell of amorphous Zr₀.₆Sn₀.₄O₂", "formula": "Sn14Zr21O70", "method": "Quenched from the melt with the learned potential PET-MAD, which also gave the vibrations, and relaxed with its cell in r²SCAN (our DFT code). The gap with vibrations is from one snapshot, so its difference from the gap at rest is noisy. A gap is at Γ. It passes over one filled level for every 20 anions, and up to as many empty ones that are spread over fewer than ten atoms. The optical permittivity is from r²SCAN in VASP.", "check_against_measurements": {"summary": "This method failed its check, against internal photoemission from one group on 12 channels and photoemission from seven groups on silicon. Between channels, a change in the insulator's conduction edge over the channel's valence edge was 0.68 eV off (root mean square), where 0.5 was allowed and predicting no change gives 0.70. A change of insulator was 0.69 eV off for electrons, against 0.64, and 0.87 for holes, against 0.92. Without silica, both were about twice as far off as predicting no change. Against internal photoemission, the conduction edges of insulators other than silica lay 0.5 eV too low on silicon, on average, and 0.5 eV too high on germanium. Barriers for holes were 0.7 eV too high on average, and Al₂O₃'s and HfO₂'s on silicon 0.9 to 2.3 eV too high. Nine of the alloy channels weren't compared, SiGe among them. The channel's gap, which the barrier for electrons subtracts, is unchecked, as are the density, the permittivity and the bonds.", "properties": {}}, "caveats": ["By our own rule, a cell is partly crystallised if its cations' strongest Bragg peak is over half a perfect crystal's. Glassy ones have 0.15 to 0.4 of it, and some lie between.", "The hybrid's gaps of these glasses can miss those of real films by about 2 eV either way. Silica's is 9.9 eV against a measured 8.9 (Afanas'ev and Stesmans, 2000)."], "quench_ps": 14.7, "partly_crystallised": false, "density_g_cm3": 5.404, "optical_permittivity_zz": 4.117, "gap_ev": {"r2scan": 2.966, "hse06": 4.006, "dielectric_dependent_pbe0": 4.686, "dielectric_dependent_pbe0_with_vibrations": 4.2}, "cations": {"Sn": {"anions_around": 5.429, "median_bond_angstrom": 2.056}, "Zr": {"anions_around": 6.333, "median_bond_angstrom": 2.115}}, "largest_force_left_ev_angstrom": 0.057, "structure_from_learned_potential": {"lattice_angstrom": [[11.321, 0.0, 0.0], [0.0, 11.321, 0.0], [0.0, 0.0, 11.321]], "sites_fractional": [["O", 0.986, 0.6426, 0.0598], ["O", 0.0382, 0.3238, 0.5475], ["O", 0.8585, 0.4567, 0.9774], ["O", 0.0476, 0.5013, 0.3997], ["O", 0.7264, 0.4086, 0.667], ["O", 0.6588, 0.7043, 0.9351], ["Sn", 0.4473, 0.6084, 0.4432], ["Zr", 0.252, 0.0703, 0.3834], ["Zr", 0.5294, 0.3319, 0.9589], ["Sn", 0.2566, 0.3379, 0.8819], ["Sn", 0.865, 0.728, 0.7112], ["Sn", 0.737, 0.6415, 0.4791], ["Zr", 0.6979, 0.4312, 0.2516], ["O", 0.0717, 0.8097, 0.4524], ["O", 0.5225, 0.914, 0.606], ["O", 0.0118, 0.0773, 0.7252], ["Zr", 0.5053, 0.7669, 0.9855], ["O", 0.7438, 0.5845, 0.1845], ["O", 0.8149, 0.7719, 0.3687], ["Zr", 0.238, 0.2759, 0.1692], ["O", 0.382, 0.7235, 0.5848], ["O", 0.9592, 0.1247, 0.0661], ["Zr", 0.3374, 0.0421, 0.0225], ["Sn", 0.0308, 0.2466, 0.3827], ["O", 0.5941, 0.7235, 0.399], ["O", 0.1885, 0.6916, 0.2052], ["O", 0.9819, 0.4449, 0.7431], ["O", 0.6326, 0.2541, 0.351], ["O", 0.4881, 0.1624, 0.0029], ["O", 0.8519, 0.2202, 0.6495], ["Zr", 0.4239, 0.4938, 0.1593], ["Zr", 0.0999, 0.9413, 0.8042], ["O", 0.4224, 0.7759, 0.822], ["Zr", 0.2265, 0.8268, 0.5286], ["O", 0.7236, 0.0594, 0.0907], ["O", 0.2848, 0.8659, 0.0823], ["O", 0.7602, 0.4706, 0.4231], ["O", 0.5749, 0.5824, 0.5708], ["Sn", 0.1933, 0.5591, 0.3322], ["O", 0.6755, 0.1219, 0.5681], ["O", 0.0173, 0.8761, 0.1969], ["O", 0.4271, 0.3332, 0.8042], ["O", 0.524, 0.8224, 0.1697], ["Zr", 0.7308, 0.2917, 0.5244], ["O", 0.9341, 0.8792, 0.7299], ["O", 0.544, 0.3336, 0.5516], ["O", 0.4234, 0.6344, 0.2678], ["Sn", 0.6743, 0.8252, 0.2663], ["O", 0.2078, 0.5016, 0.8309], ["O", 0.1601, 0.6149, 0.6244], ["Sn", 0.0358, 0.5041, 0.5767], ["O", 0.8502, 0.0046, 0.2682], ["O", 0.2276, 0.0004, 0.5422], ["Zr", 0.8984, 0.9645, 0.0897], ["O", 0.3379, 0.4639, 0.4456], ["O", 0.4049, 0.3039, 0.2318], ["O", 0.2785, 0.6923, 0.4059], ["O", 0.0127, 0.8976, 0.9634], ["O", 0.8535, 0.2284, 0.391], ["O", 0.7101, 0.7459, 0.6371], ["Sn", 0.9552, 0.9123, 0.3785], ["O", 0.793, 0.2965, 0.1674], ["O", 0.6274, 0.9924, 0.3324], ["O", 0.2807, 0.0909, 0.1945], ["O", 0.5826, 0.421, 0.1047], ["O", 0.9197, 0.2596, 0.8728], ["Zr", 0.2708, 0.6583, 0.7638], ["Zr", 0.0425, 0.5412, 0.9106], ["Zr", 0.8011, 0.6481, 0.0313], ["Zr", 0.7412, 0.1427, 0.2573], ["O", 0.5378, 0.4685, 0.3295], ["O", 0.2438, 0.2013, 0.0019], ["Sn", 0.5505, 0.0324, 0.4869], ["Zr", 0.1117, 0.7775, 0.0708], ["O", 0.6265, 0.4552, 0.8586], ["Sn", 0.0175, 0.2559, 0.7193], ["O", 0.4293, 0.5716, 0.7413], ["Sn", 0.4505, 0.3194, 0.3999], ["O", 0.3353, 0.9065, 0.3653], ["O", 0.1936, 0.8244, 0.7087], ["O", 0.8955, 0.6195, 0.5747], ["Sn", 0.7872, 0.3722, 0.8304], ["O", 0.2435, 0.4604, 0.2013], ["O", 0.0501, 0.2969, 0.212], ["Zr", 0.3466, 0.79, 0.2346], ["O", 0.42, 0.1424, 0.4416], ["O", 0.8881, 0.6407, 0.8543], ["O", 0.4989, 0.9497, 0.964], ["O", 0.676, 0.2372, 0.8914], ["O", 0.2126, 0.2495, 0.3646], ["O", 0.1494, 0.6985, 0.9059], ["Zr", 0.5349, 0.4409, 0.7004], ["O", 0.1862, 0.2564, 0.7485], ["O", 0.4116, 0.6345, 0.0459], ["O", 0.7266, 0.9949, 0.8127], ["Zr", 0.9474, 0.2962, 0.0582], ["Zr", 0.5254, 0.7547, 0.6798], ["Sn", 0.6314, 0.067, 0.9392], ["O", 0.7794, 0.815, 0.1155], ["O", 0.3617, 0.3898, 0.0191], ["O", 0.2372, 0.0015, 0.8872], ["O", 0.0633, 0.0685, 0.3755], ["O", 0.0956, 0.3881, 0.9939], ["O", 0.8604, 0.9667, 0.5175], ["Zr", 0.833, 0.0366, 0.6696]]}, "structure_after_r2scan": {"lattice_angstrom": [[11.152, -0.069, 0.248], [-0.069, 11.497, 0.059], [0.248, 0.059, 11.266]], "sites_fractional": [["O", 0.9826, 0.6443, 0.0585], ["O", 0.0431, 0.3254, 0.546], ["O", 0.862, 0.4581, 0.976], ["O", 0.0406, 0.5044, 0.4003], ["O", 0.7299, 0.4052, 0.6638], ["O", 0.6623, 0.713, 0.93], ["Sn", 0.4457, 0.6063, 0.4429], ["Zr", 0.2517, 0.0671, 0.3897], ["Zr", 0.5308, 0.3316, 0.9597], ["Sn", 0.2551, 0.3389, 0.884], ["Sn", 0.8679, 0.7312, 0.7055], ["Sn", 0.7391, 0.641, 0.4735], ["Zr", 0.6994, 0.4315, 0.2494], ["O", 0.0649, 0.8119, 0.4559], ["O", 0.5157, 0.9111, 0.6031], ["O", 0.0125, 0.0789, 0.7199], ["Zr", 0.505, 0.7716, 0.9821], ["O", 0.7355, 0.5871, 0.1812], ["O", 0.8156, 0.7726, 0.3634], ["Zr", 0.2461, 0.2728, 0.1722], ["O", 0.3786, 0.7162, 0.5847], ["O", 0.9643, 0.1233, 0.0616], ["Zr", 0.334, 0.042, 0.0222], ["Sn", 0.0325, 0.2432, 0.3844], ["O", 0.5923, 0.7242, 0.3984], ["O", 0.1863, 0.6892, 0.2041], ["O", 0.9757, 0.4411, 0.7437], ["O", 0.6326, 0.2557, 0.353], ["O", 0.4861, 0.163, 0.0039], ["O", 0.853, 0.2175, 0.6467], ["Zr", 0.4265, 0.4961, 0.1584], ["Zr", 0.1049, 0.9469, 0.7969], ["O", 0.4244, 0.7784, 0.821], ["Zr", 0.2201, 0.8221, 0.5311], ["O", 0.7243, 0.061, 0.092], ["O", 0.2868, 0.8641, 0.0837], ["O", 0.7623, 0.4736, 0.4152], ["O", 0.5771, 0.5816, 0.566], ["Sn", 0.1909, 0.5613, 0.3309], ["O", 0.6696, 0.1233, 0.5735], ["O", 0.0193, 0.8785, 0.1948], ["O", 0.4293, 0.3369, 0.8068], ["O", 0.523, 0.8222, 0.1709], ["Zr", 0.7293, 0.2891, 0.5252], ["O", 0.9359, 0.8814, 0.7251], ["O", 0.5407, 0.3355, 0.554], ["O", 0.4201, 0.6334, 0.2676], ["Sn", 0.672, 0.8294, 0.267], ["O", 0.2088, 0.4975, 0.8225], ["O", 0.1472, 0.6207, 0.6299], ["Sn", 0.0322, 0.5034, 0.5774], ["O", 0.8489, 0.0041, 0.2671], ["O", 0.2183, 0.9943, 0.5492], ["Zr", 0.9027, 0.9653, 0.0872], ["O", 0.3329, 0.4643, 0.4535], ["O", 0.4105, 0.3028, 0.2364], ["O", 0.2727, 0.6914, 0.4075], ["O", 0.0172, 0.8936, 0.959], ["O", 0.8536, 0.2266, 0.3911], ["O", 0.7119, 0.7463, 0.6338], ["Sn", 0.9527, 0.9124, 0.3768], ["O", 0.796, 0.2959, 0.1673], ["O", 0.6234, 0.9936, 0.3338], ["O", 0.2819, 0.0896, 0.1975], ["O", 0.5851, 0.4184, 0.1033], ["O", 0.9204, 0.2588, 0.8738], ["Zr", 0.2737, 0.6553, 0.7621], ["Zr", 0.0418, 0.542, 0.9095], ["Zr", 0.7994, 0.6536, 0.0287], ["Zr", 0.7416, 0.1429, 0.2578], ["O", 0.5357, 0.4694, 0.3301], ["O", 0.2414, 0.2012, 0.0042], ["Sn", 0.5473, 0.0353, 0.4915], ["Zr", 0.1137, 0.7751, 0.0691], ["O", 0.6309, 0.4558, 0.8581], ["Sn", 0.0196, 0.2535, 0.7166], ["O", 0.4377, 0.5767, 0.7473], ["Sn", 0.4455, 0.3207, 0.4057], ["O", 0.3314, 0.9043, 0.3692], ["O", 0.195, 0.8203, 0.7134], ["O", 0.8915, 0.6168, 0.5741], ["Sn", 0.7943, 0.3762, 0.8285], ["O", 0.2456, 0.457, 0.2075], ["O", 0.055, 0.2895, 0.2115], ["Zr", 0.345, 0.7902, 0.2379], ["O", 0.4169, 0.1427, 0.4481], ["O", 0.893, 0.6441, 0.8488], ["O", 0.4983, 0.9533, 0.9673], ["O", 0.6786, 0.2392, 0.8899], ["O", 0.216, 0.2459, 0.3701], ["O", 0.1594, 0.6896, 0.9113], ["Zr", 0.5396, 0.4445, 0.7007], ["O", 0.188, 0.2581, 0.7506], ["O", 0.4185, 0.632, 0.0434], ["O", 0.7271, 0.9965, 0.8148], ["Zr", 0.9514, 0.2926, 0.0563], ["Zr", 0.5263, 0.7535, 0.6746], ["Sn", 0.6333, 0.0714, 0.9428], ["O", 0.7794, 0.8178, 0.1137], ["O", 0.3597, 0.3867, 0.0246], ["O", 0.2395, 0.0031, 0.8844], ["O", 0.0623, 0.0674, 0.3795], ["O", 0.0964, 0.3921, 0.9925], ["O", 0.8489, 0.963, 0.5154], ["Zr", 0.8333, 0.037, 0.6681]]}, "run_times": ["r²SCAN and HSE06 on the channel's crystal in our DFT code (8 atoms): 9 s on 16 vCPUs (AMD EPYC).", "melt, quench and vibrations of the glass with PET-MAD, 6 runs (105 atoms): 2,635 to 2,782 s each on 4 vCPUs (AMD EPYC).", "r²SCAN relaxation of the glass in our DFT code, 6 runs (105 atoms): 156 to 496 s each on 16 vCPUs (AMD EPYC, Intel Xeon).", "levels of the glass in our DFT code, once with HSE06 and twice with dielectric-dependent PBE0, 6 runs (105 atoms): 268 to 823 s each on 16 vCPUs (AMD EPYC, Intel Xeon).", "melt and quench of the insulator on the channel with PET-MAD, 10 runs (231 atoms): 689 to 1,535 s each on 16 vCPUs (AMD EPYC, Intel Xeon).", "r²SCAN relaxation of the stack in our DFT code, 10 runs (231 atoms): 81 to 292 s each on 16 vCPUs (AMD EPYC, Intel Xeon)."]}